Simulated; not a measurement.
{"formula": "MoPt9Sn2", "space_group": "P4/mmm", "property": "magnetic ground state among collinear orders", "method": {"name": "r²SCAN", "program": "dft", "known_error": "On metals with no moment on V to Ni or in an f shell in our tests, it told rightly whether a magnet has a net moment or is an antiferromagnet in 4 of 7, gave moments to 7 of 18 that have no magnetic order, and made weak magnets' moments several times too large. Its competing phases and elements may have used any of our builds. Put on one zero, their energies agreed within 0.13 meV per atom in nine of ten, but about one magnetic run in fifty ended in another state."}, "notes": ["The moments are spins alone, and a site's is that within a sphere whose radius is about 0.4 of its atom's shortest bond.", "A label such as Pt1 counts that element's sites, in the structure's order.", "The values with spin–orbit coupling rest on a further run, with no atom moved and the spins started along c. All the others leave it out.", "The polarisation is averaged over about 0.1 eV.", "r²SCAN can give a metal moments that are too large, or that the real one lacks, and can choose the wrong order."], "caution": "Some of these results are doubtful; see the notes after them.", "structure": {"cell": {"a": 3.991, "c": 12.065}, "sites": [["Mo", "1a", 0, 0, 0], ["Pt", "1c", 0.5, 0.5, 0], ["Pt", "2e", 0, 0.5, 0.5], ["Pt", "2h", 0.5, 0.5, 0.3292], ["Pt", "4i", 0, 0.5, 0.1583], ["Sn", "2g", 0, 0, 0.333]], "relaxed_in": "r²SCAN", "starting_structure": "a calculated one from the Alexandria database"}, "values": {"magnetic_order": "ferromagnetic", "kind_of_order_is_decided_in_this_method": false, "net_moment_μB_per_formula_unit": 1.51, "magnetisation_T": 0.092, "site_moments_μB": {"Mo": 1.1, "Pt1": 0.04, "Pt4": 0.04}, "spin_polarisation_at_fermi_level_percent": 45, "with_spin_orbit": {"sizes_of_spin_moments_μB": {"Mo": 1.02}, "net_spin_moment_μB_per_formula_unit": 1.4}, "without_it_on_the_same_k_points": {"sizes_of_spin_moments_μB": {"Mo": 1.07}, "net_spin_moment_μB_per_formula_unit": 1.53}, "list_of_orders": [{"order": "parallel spins", "energy_meV_per_magnetic_atom": 0}, {"order": "spins opposed in none of the Mo–Mo pairs at 3.99 Å and all at 12.07 Å", "energy_meV_per_magnetic_atom": 2.5}, {"order": "spins opposed in 1/4 of the Mo–Mo pairs at 3.99 Å and none at 12.07 Å", "energy_meV_per_magnetic_atom": 5.7}, {"order": "spins opposed in half of the Mo–Mo pairs at 3.99 Å and none at 12.07 Å (0.8 μB on Mo)", "energy_meV_per_magnetic_atom": 25}, {"order": "spins opposed in all of the Mo–Mo pairs at 3.99 Å and none at 12.07 Å", "energy_meV_per_magnetic_atom": 56}]}, "ground_state": {"method": "r²SCAN", "program": "dft", "energy_above_hull_meV_per_atom": 54}, "notes_on_the_results": {"notes": ["By their coarse meshes of k-points, the list's energies can be several meV off.", "The magnetic order is undecided, since the lowest states are too close to rank with confidence. One of them has opposed spins and no net moment, and the values are for another.", "This is the lowest state found from eight collinear starts. The list's distances and energies, per Mo, are from rougher runs with fewer k-points, on the structure relaxed from parallel spins. With the full k-points, and relaxed only where that promised a gain, the best other state lies 3.1 meV per Mo higher. The list leaves out further states, from +25 up."]}}